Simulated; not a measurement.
{"formula": "VMoC", "space_group": "P3m1", "property": "relaxed structure and formation energy", "method": {"name": "r²SCAN", "program": "dft", "known_error": "On alloys and other crystals with few anions or none in our tests, it missed measured formation enthalpies by 0.05 eV per atom and volumes by 1.5% on average. Its competing phases and elements may have used any of our builds. Put on one zero, their energies agreed within 0.13 meV per atom in nine of ten, but about one magnetic run in fifty ended in another state."}, "notes": ["A learned potential took the relaxation's first steps, and DFT finished it. No distortion of lower symmetry was looked for, except any that an order of spins or orbitals brings, so the crystal may be unstable against one.", "The hull is built from a list of measured and predicted phases of these elements, in the same method. Most of those were relaxed by a learned potential and then loosely by DFT, which in a few left the potential's cell as it was.", "In our tests the cohesive energies of 22 transition metals missed by 0.4 eV per atom on average, and a compound carries its elements' errors in proportion.", "The states at the Fermi level are averaged over about 0.1 eV.", "The formation energy is relative to bcc V, bcc Mo and graphite.", "Our list of phases has no other structure of this formula, so none was compared."], "structure": {"cell": {"a": 2.97, "c": 4.562}, "sites": [["V", "1a", 0, 0, 0], ["Mo", "1b", "1/3", "2/3", 0.4963], ["C", "1c", "2/3", "1/3", 0.766]], "relaxed_in": "r²SCAN", "before_relaxation": {"source": "a calculated one from the Alexandria database", "space_group": "P3m1", "cell": {"a": 2.987, "c": 4.588}, "sites": [["V", "1a", 0, 0, 0], ["Mo", "1b", "1/3", "2/3", 0.4978], ["C", "1c", "2/3", "1/3", 0.7658]]}}, "values": {"formation_energy_eV_per_atom": -0.354, "energy_above_hull_meV_per_atom": 72, "cohesive_energy_eV_per_atom": 6.33, "band_gap_eV": 0.0, "states_at_fermi_level_per_eV_per_atom": 0.47, "unenhanced_sommerfeld_coefficient_mJ_per_K2_per_mol_of_atoms": 1.11, "density_g_per_cm3": 7.57, "volume_Å3_per_atom": 11.62, "magnetic_order": "none", "dimensions_of_bonding": 3, "is_polar": true, "nearest_neighbours_Å": {"V–C": 2.02, "Mo–C": 2.11}, "neighbours": {"V": "3 C at 2.02 Å, 6 Mo (3 at 2.84 and 3 at 2.87 Å) and 6 V at 2.97 Å", "Mo": "3 C at 2.11 Å, 6 V (3 at 2.84 and 3 at 2.87 Å) and 6 Mo at 2.97 Å", "C": "3 V at 2.02 Å and 3 Mo at 2.11 Å [CV₃Mo₃ octahedron, angles 88 to 95°]"}, "lowest_mixture_of_other_formulas": [{"formula": "V6C5", "space_group": "P3_112", "share_of_atoms": 0.611, "formation_energy_eV_per_atom": -0.662, "structure_is_from": "the Materials Project"}, {"formula": "Mo", "share_of_atoms": 0.222}, {"formula": "Mo2C", "space_group": "Pbcn", "share_of_atoms": 0.167, "formation_energy_eV_per_atom": -0.132, "structure_is_from": "the Materials Project"}], "energy_above_that_mixture_meV_per_atom": 72}, "measured": ["Measured on MoVC (hexagonal): Sommerfeld coefficient 1.05 mJ/(K²·mol of atoms) (low-temperature specific heat).", "Measured on MoVC (hexagonal): band gap 0 eV (a metal, no gap)."], "notes_on_the_results": {"notes": ["Through its 3 C, V shares edges with 3 Mo, and corners with 6 V (V–C–V 95°) and 3 Mo. Through its 3 C, Mo shares edges with 3 V, and corners with 3 V and 6 Mo (Mo–C–Mo 89°).", "No lower state came from starting with parallel or opposed spins."]}, "run_times": {"relaxation_and_ground_state": ["The learned potential PET-OMat, first guess at the structure, which DFT may not use (3 atoms): 8 s on 4 vCPUs (Intel Xeon).", "r²SCAN single point, 10 runs: from 5 s (3 atoms, 1,125 k-points, light settings) to 23 s (6 atoms, 576 k-points, spin-polarised, light settings) on 4 vCPUs (AMD EPYC), summing to 1.7 min.", "r²SCAN relaxation (3 atoms, 1,352 k-points, 5 steps): 11 s on 4 vCPUs (AMD EPYC).", "r²SCAN relaxation (3 atoms, 7,260 k-points, 5 steps): 14 s on 16 vCPUs (AMD EPYC).", "r²SCAN single point with band energies (3 atoms, 1,521 k-points, bands at 719 k-points): 14 s on 4 vCPUs (AMD EPYC).", "Together these used 13 vCPU-minutes."]}}